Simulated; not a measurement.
{"formula": "Be4Te3Se", "space_group": "P-4m2", "property": "point defect", "of": {"defect": "Sb on Te's site", "site": ["Te", "1a", 0, 0, 0]}, "method": {"name": "r²SCAN supercell at one k-point, searched from several starting structures in PBEsol, corrected for its size, and set against HSE06's band edges", "program": "VASP 6.6.1, with our DFT code for the band edges and the permittivity, and pydefect 0.10.1 for the correction", "known_error": "Twenty-four acceptors' levels were 0.26 eV from measured ones on average, and mostly too deep; formation energies were 0.5 eV off for Schottky and Frenkel pairs, nearly all in halides, and a like calculation of neutral oxygen vacancies was 0.8 eV off."}, "notes": ["The remaining notes are on the crystal's structure and ground state.", "The gap in r²SCAN is typically 20 to 30% too narrow, by our tests.", "With spin–orbit coupling a gap in r²SCAN is usually too narrow, so it needn't be nearer the real one than the gap without."], "caution": "Some of these results are doubtful; see the notes after them.", "structure": {"cell": {"a": 3.92, "c": 11.049}, "sites": [["Be", "2g", 0, 0.5, 0.13], ["Be", "2g", 0, 0.5, 0.6103], ["Te", "1a", 0, 0, 0], ["Te", "2f", 0.5, 0.5, 0.2595], ["Se", "1d", 0, 0, 0.5]], "relaxed_in": "r²SCAN", "starting_structure": "a calculated one, made by putting other elements into a structure from the Materials Project or the Crystallography Open Database and relaxing it with the learned potential PET-OMat"}, "values": {"host_band_gap_eV": 2.63, "stable_charges": [0, -1], "transition_levels": [{"charges": "0/-1", "above_valence_band_eV": 0.47, "below_conduction_band_eV": 2.16}], "formation_energy_with_fermi_level_at_valence_band_top_eV": {"0": 1.38, "-1": 1.85}, "formation_energy_with_fermi_level_in_mid_gap_eV": 0.54, "growth_for_these_energies": {"favours_the_defect": "most", "chemical_potentials_from_elements_at_0_K_eV": {"Sb": 0.0, "Te": -0.93}, "in_equilibrium_with": ["the phases into which the crystal would decompose, in its place", "elemental Be", "elemental Sb", "solid BeTe from the Materials Project"]}, "unpaired_electrons": {"0": 1, "-1": 0}}, "ground_state": {"method": "r²SCAN", "program": "our DFT code", "energy_above_hull_meV_per_atom": 28, "magnetic_order": "none"}, "notes_on_the_results": {"notes": ["Charges from +1 to −1 were calculated, in a supercell of 64 atoms whose images lie 11.1 Å apart. There, at one mean-value k-point, away from Γ, VASP relaxed eight defect structures with PBEsol, and then, with r²SCAN, the best at each charge that the defect held. A relaxation stops, often at its first step in the second functional, once it is predicted to gain under 4 meV more in the first or 8 meV in the second, and that gain is counted. One that runs out of steps may have up to 50 meV left. The size correction (after Kumagai and Oba) uses a static permittivity of 8.1 to 8.2 by axis. Of two sites it is on the one that is lowest at a charge of −1, by 0.03 eV in PBEsol. Its other charges were started only there, and on another site its levels may differ.", "Aligned by the mean electrostatic potential, HSE06's valence-band top lies 0.30 eV below r²SCAN's, and its conduction-band bottom 0.03 eV above r²SCAN's, whose gap is 2.30 eV with the supercell's settings. These values leave out spin–orbit coupling, which narrows the ground state's gap by 0.28 eV. Unless it is said below, a deep level stays put while those edges move, so its depth changes by that edge's shift.", "At a charge of 0 the hole has a wide orbital made of the band's own states, so that hole's energy is counted from the valence-band top, and moves with it from r²SCAN to HSE06.", "At a charge of −1, it has 4 Be at 2.38 Å, where Te had 4 Be at 2.43 Å. At a charge of 0, with one unpaired electron, it has 4 Be at 2.38 to 2.47 Å, where Te had 4 Be at 2.43 Å.", "These energies put the crystal 28 meV per atom above its competing phases of other formulas, which is within the functional's error, so it is taken as level with them, which narrows the chemical potentials' range or fixes them.", "The following capture's numbers are only for information, and aren't settled, since a carrier has a wide orbital, which so small a cell confines. At a charge of 0 the defect can capture an electron from the conduction-band bottom, which frees 2.16 eV. The atoms then move, by 1.4 amu^½ Å in mass-weighted distance, and give 0.19 eV to phonons, so the emission peaks at 1.97 eV. Of that relaxation, 0.04 eV is the correction for the cell's size, mostly for the ions' polarisation beyond it. The motion and its forces are only those within the cell. By the forces that set off that motion, the phonons' mean energy is 54 meV, and so the Huang–Rhys factor is 3.5. That makes the band 0.24 eV wide at half its height in the cold, and 0.27 eV at 300 K. The two states' parabolas cross 5.2 eV up, which is the classical barrier to capture without light. Any error in HSE06's gap passes into these energies.", "With the Fermi level at the valence-band top, the formation energy is 1.46 eV at a charge of +1. By these runs that charge is never stable, and in a larger cell the defect may not keep it.", "With the Fermi level less than 0.78 eV below the conduction-band bottom its energy is below zero, so it would form until it had pushed the Fermi level back.", "Only the nearest neighbours are listed, so longer bonds may be left out. HSE06 often makes so wide a gap too narrow, by a few tenths of an eV or, in the widest, by over 2 eV, so levels may lie further from one edge or both than is given, and one just inside the true gap may be missed. The edges' error also passes into the formation energies of charged states, and of those with a shallow or localised carrier."]}, "run_times": {"this_property": ["Our DFT code, r²SCAN single point (8 atoms, 50 k-points): 6 s on 4 vCPUs (AMD EPYC).", "Our DFT code, HSE06 single point with band energies (8 atoms, 50 k-points, bands at 3 k-points): 40 s on 16 vCPUs (AMD EPYC).", "Our DFT code, r²SCAN single point with band energies (8 atoms, 128 k-points, bands at 4 k-points): 10 s on 4 vCPUs (AMD EPYC).", "Our DFT code, r²SCAN DFPT Γ-point phonons, permittivity and Born charges with their ground state (8 atoms, 100 k-points, further k-points of its own for the field's response): 30 s on 16 vCPUs (AMD EPYC).", "pydefect, finite-size charge corrections, 12 runs: 2 to 3 s each on 4 vCPUs (AMD EPYC), summing to 33 s.", "Its runs, timed or not, include those on the perfect crystal, and any on an element, but not those behind its hull of competing phases."]}}